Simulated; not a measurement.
{"title": "On fluorinated monoclinic ZrO₂(-111), with 18.0 F per nm², one Zr atom takes 4 OCH₃ in exchange for the surface's halide", "sort": "ligand exchange", "process": "A model of a step in thermal atomic layer etching. Materials and reagents are varied systematically, so this pair needn't be a known or workable etch.", "surface": "fluorinated monoclinic ZrO₂(-111), with 18.0 F per nm². The reacting atom is one of the top Zr atoms, chosen for its bonds to F. As prepared it has 5 F and 3 O as neighbours, of which 1 F is terminal. But the starting surface here is a rebuilt form that a search found, 0.85 eV below the prepared one in r²SCAN+rVV10, in which the Zr atom has already come out onto the surface, 6.4 Å from its site, and has 6 F as neighbours. An O and an F have also traded sites 8 Å from that atom, which gives 0.2 eV of that gain.", "notation": "Each energy is that of its equation's right side less the left, so it's negative where energy is released. What isn't in square brackets is a gas.", "series": [{"series": "On fluorides and fluorinated surfaces, a metal atom takes 4 OCH₃ in exchange for the surface's halide", "what_changes": "the surface", "here": "fluorinated monoclinic ZrO₂(-111), with 18.0 F per nm²"}, {"series": "On fluorinated monoclinic ZrO₂(-111), with 18.0 F per nm², one Zr atom takes 4 of an anionic ligand in exchange for the surface's halide", "what_changes": "the ligand", "here": "OCH₃"}, {"series": "On fluorinated monoclinic ZrO₂(-111), with 18.0 F per nm², one Zr atom takes one OCH₃ after another", "what_changes": "their number", "here": 4}, {"series": "On fluorides and fluorinated surfaces, a metal atom takes as many OCH₃ as its valence", "what_changes": "the surface", "here": "fluorinated monoclinic ZrO₂(-111), with 18.0 F per nm²"}], "method": {"slab": "The slab was cut from the bulk crystal, with 3 trilayers, of which the lowest is held. Some of the top layer's O were each exchanged for two F, at places that were sought with the learned potential PET-MAD and ranked in r²SCAN+rVV10. That layer is an oxyfluoride, with about a quarter of the F below the surface. Its back has the same ending, which is held too. For this record DFT relaxed all but the 48 held atoms of the slab's 132 (Zr₃₆O₄₈F₄₈), in a periodic cell of 11.97 by 12.18 Å at 114° (1.33 nm²) that is 30 Å high.", "dft": "Plane-wave PAW DFT in our DFT code, with a cutoff of 570 eV (around which the plane waves fade out), the Γ point alone, Gaussian smearing of 0.02 eV and a dipole correction. Each gas is one molecule in a box, at the same cutoff. Structures were converged on r²SCAN+rVV10's own forces, to 0.03 eV/Å unless a doubt says otherwise, by our optimiser, in which a learned potential only chooses the next point. Each energy is then a single point with a search for lower electronic states, magnetic ones included. The values in HSE06-D3(BJ), rev-vdW-DF2, RPBE and ωB97M-V are such single points on r²SCAN+rVV10's structures, and not those methods' own minima or saddles. RPBE has no dispersion term, so can put a state that dispersion binds, as it does a large adsorbed molecule, far too high.", "search": "Each changed surface was searched with the potential PET-MAD-S 1.6, learned from r²SCAN without spin, with D3(BJ) added, in 432 to 768 relaxations from random starts, short hot dynamics, ligands placed anew and hops of anions. Only forms in which every ligand is whole and bonded to the reacting atom, and no other metal atom has moved by over 1.6 Å, were counted. Those counts include a deeper search, from new starts and with more moves of anions, for the starting surface, the surface with 3 OCH₃ on its Zr atom and 3 F fewer, the surface with 4 OCH₃ on its Zr atom and 4 F fewer and the surface without its Zr atom and 4 F. The prepared surface stays the start unless DFT puts another form over 0.1 eV lower. For the surface with 3 OCH₃ on its Zr atom and 3 F fewer, DFT also relaxed a form that was found from another start, or on the matching slab of Hf. For the surface with 4 OCH₃ on its Zr atom and 4 F fewer, DFT also relaxed a form that was found from another start, or on the matching slab of Hf. A further search began from a form of the state before that DFT had relaxed. The vacancy was also searched without the limit on moves, which found nothing over 0.1 eV below the given form. More starts were then made from these states' forms and their relatives' (with other ligands, or more or fewer, on this slab or a like one), and most were first relaxed and ranked with a second learned potential. Such a start led DFT to the given form of [the starting surface], [the surface with 3 OCH₃ on its Zr atom and 3 F fewer] and [the surface without its Zr atom and 4 F]. This record's counts and times leave out that ranking, and the starts that weren't kept. Molecules' shapes and spins were searched with the learned potential OrbMol-v2. DFT relaxed the lowest one or few of each, and its own lowest is given. A lower form may exist."}, "known_errors": ["This sort missed our check against the temperatures at which chlorosilanes and TiCl₄ begin to etch fluoride powders, which tests only an order. Over 17 cases, the energy of an atom's whole removal from one flat face in r²SCAN+rVV10 put 28 of 38 like pairs (74%) in the measured order, where the mark was 75% and chance gives 50%. Those cases rest on seven slabs, and no other ligand or sort of surface was tested.", "A search with twice the effort and another seed led DFT to a form of one of the changed surfaces over 0.1 eV lower in 11 of 46 repeated cases (by up to 1.33 eV). Those repeats were made without any deeper search. On halides, slabs with 1.5 to 2.1 times the atoms changed 12 cases' energies by 0.076 eV on average (2.1% of their mean size), and by at most 0.22. VASP, on the same structures and where it found the same total moments, changed 26 cases' energies by 0.035 eV on average (1.3% of their mean size), and by at most 0.18. A finer k-mesh changed 24 cases' energies by 0.007 eV on average (0.2% of their mean size), and by at most 0.08.", "With two or more ligands on the atom, one search alone can miss a far lower form. ", "Molecules and crystals passed our check of the changes between like cases, against measured or tabulated enthalpies, which include the vibrations that these energies lack. r²SCAN+rVV10's mean errors, with their shares of the enthalpies' mean size, were 0.17 eV (5%) for 19 sublimations of halides, 0.10 eV (9%) for 13 gaseous dimers and adducts, 0.31 eV (33%) for 9 gas reactions that each exchange two to four F for Cl (half of it from InF₃ alone) and 0.33 eV (35%) for 4 reactions that form gaseous acetylacetonates. In the first two groups its values mostly lie above the enthalpies. On r²SCAN+rVV10's structures the four shares were 4, 8, 50 and 52% in HSE06-D3(BJ); 11, 10, 39 and 46% in rev-vdW-DF2; 43, 42, 41 and 53% in RPBE; 4, 5, 35 and 24% in ωB97M-V.", "Energies are electronic ones, extrapolated to no smearing, with no zero-point, thermal or entropy terms and no spin–orbit coupling. They hold for this slab and coverage, and the slab's size wasn't varied for this case.", "These are differences between minima. No barrier was calculated, nor any decomposition of the ligands, and each gas is the one written molecule, though some would condense or form larger ones."], "doubts": ["Some of these results are doubtful; see the notes after them."], "values": [{"quantity": "energy to take up the last ligand from its acid", "definition": "[the surface with 3 OCH₃ on its Zr atom and 3 F fewer] + CH₃OH → [the surface with 4 OCH₃ on its Zr atom and 4 F fewer] + HF", "eV": {"r²SCAN+rVV10": 0.42, "HSE06-D3(BJ)": 0.06, "rev-vdW-DF2": 0.0, "ωB97M-V": 0.33}}, {"quantity": "energy for the atom to leave with its ligands", "definition": "[the surface with 4 OCH₃ on its Zr atom and 4 F fewer] → [the surface without its Zr atom and 4 F] + Zr(OCH₃)₄", "eV": {"r²SCAN+rVV10": 4.06, "HSE06-D3(BJ)": 3.91, "rev-vdW-DF2": 3.31, "RPBE": 0.18, "ωB97M-V": 4.24}, "agreement": "The 4 methods with dispersion agree on the sign, and span 0.93 eV, or 23% of r²SCAN+rVV10's value. RPBE, without dispersion, has the same sign as r²SCAN+rVV10."}, {"quantity": "energy for the atom to leave as its plain halide", "definition": "[the starting surface] → [the surface without its Zr atom and 4 F] + ZrF₄", "eV": {"r²SCAN+rVV10": 2.66, "HSE06-D3(BJ)": 2.46, "rev-vdW-DF2": 2.09, "RPBE": 0.89, "ωB97M-V": 2.71}, "agreement": "The 4 methods with dispersion agree on the sign, and span 0.62 eV, or 23% of r²SCAN+rVV10's value. RPBE, without dispersion, has the same sign as r²SCAN+rVV10."}, {"quantity": "energy of the whole removal from this site", "definition": "[the starting surface] + 4 CH₃OH → [the surface without its Zr atom and 4 F] + Zr(OCH₃)₄ + 4 HF", "eV": {"r²SCAN+rVV10": 4.59, "HSE06-D3(BJ)": 4.2, "rev-vdW-DF2": 3.91, "RPBE": 3.02, "ωB97M-V": 4.55}, "agreement": "The 4 methods with dispersion agree on the sign, and span 0.68 eV, or 15% of r²SCAN+rVV10's value. RPBE, without dispersion, has the same sign as r²SCAN+rVV10."}, {"quantity": "energy to take up the last ligand from another reagent", "definition": "[the surface with 3 OCH₃ on its Zr atom and 3 F fewer] + Si(CH₃)₃(OCH₃) → [the surface with 4 OCH₃ on its Zr atom and 4 F fewer] + SiF(CH₃)₃", "eV": {"r²SCAN+rVV10": -0.13, "ωB97M-V": -0.18}}, {"quantity": "energy of the whole removal from this site by that reagent", "definition": "[the starting surface] + 4 Si(CH₃)₃(OCH₃) → [the surface without its Zr atom and 4 F] + Zr(OCH₃)₄ + 4 SiF(CH₃)₃", "eV": {"r²SCAN+rVV10": 2.41, "HSE06-D3(BJ)": 2.17, "rev-vdW-DF2": 1.9, "RPBE": 0.56, "ωB97M-V": 2.48}, "agreement": "The 4 methods with dispersion agree on the sign, and span 0.58 eV, or 24% of r²SCAN+rVV10's value. RPBE, without dispersion, has the same sign as r²SCAN+rVV10."}], "notes": ["With 3 OCH₃, 1 of the surface's own O has changed site. That state's energy includes this, on which the methods can differ much.", "With 3 OCH₃, the Zr atom has sunk back towards the slab, which undoes part of the rebuilding.", "With 4 OCH₃, 1 of the surface's own O has changed site. That state's energy includes this, on which the methods can differ much.", "With 4 OCH₃, the Zr atom has moved 6.5 Å from its place in the rebuilt surface."], "states": {"about": "All of these are r²SCAN+rVV10's, unless a key names another method. An atom's number is its place in the cell, and a bonded neighbour is any atom within about 1.3 times the sum of the covalent radii. A slab's gap and edges are those of the whole thin slab at its k-points, surface states and underside included, so they aren't the material's own. Where a molecule has no bound empty level, its LUMO is a state of its box. The dipole is the whole cell's, and is positive where its positive end is on top. Numbers differ from state to state. Positions are those of the reacting atom, its ligands and their bonded neighbours, or of the atoms around a vacancy, with the vacuum along +z.", "each": [{"state": "the starting surface", "formula": "Zr₃₆O₄₈F₄₈", "other_starts_relaxed_by_dft_lie_higher_by_eV": [0.19, 0.33, 0.33, 0.37, 0.37, 0.43, 0.43, 0.85], "bonded_neighbours_Å": {"Zr112": "F128 1.89, F131 1.89, F95 1.90, F124 2.22, F130 2.22, F127 2.24"}, "bonds_that_tie_it_to_the_surface_Å": {"Zr112": [2.22, 2.22, 2.24]}, "bader_charges_e": {"Zr112": 2.82}, "gap_eV": {"r²SCAN+rVV10": 4.6, "HSE06-D3(BJ)": 5.74}, "band_edges_from_the_vacuum_eV": {"r²SCAN+rVV10": {"highest_filled": -9.79, "lowest_empty": -5.18}, "HSE06-D3(BJ)": {"highest_filled": -10.65, "lowest_empty": -4.91}}, "dipole_e_Å": -0.2, "positions_Å": "F95 0.27 -3.77 18.82; Zr112 -0.48 -2.16 18.16; F124 -1.20 -0.70 16.65; F127 0.88 -2.41 16.40; F128 -1.99 -1.82 19.26; F130 -1.85 -3.40 16.92; F131 0.73 -0.84 18.77"}, {"state": "the surface with 3 OCH₃ on its Zr atom and 3 F fewer", "formula": "Zr₃₆C₃H₉O₅₁F₄₅", "other_starts_relaxed_by_dft_lie_higher_by_eV": [0.22, 0.32, 0.4, 0.4, 0.41, 0.5, 0.77, 0.82, 0.95, 0.96], "bonded_neighbours_Å": {"Zr111": "F128 1.91, F101 2.21, F116 2.42, O108 2.03, O130 2.21, O88 2.22, O140 2.27, O135 2.34"}, "bonds_that_tie_it_to_the_surface_Å": {"Zr111": [2.03, 2.21, 2.22, 2.42]}, "ligands'_bonds_to_metal_atoms_Å": ["OCH₃: O130–Zr98 2.07, O130–Zr111 2.21", "OCH₃: O135–Zr97 2.33, O135–Zr104 2.10, O135–Zr111 2.34", "OCH₃: O140–Zr97 2.62, O140–Zr106 2.16, O140–Zr111 2.27"], "rise_from_its_starting_place_Å": -2.79, "bader_charges_e": {"Zr111": 2.75, "O130": -1.21, "O135": -1.24, "O140": -1.22, "sum over the ligands": -1.8}, "gap_eV": {"r²SCAN+rVV10": 4.11, "HSE06-D3(BJ)": 5.21}, "dipole_e_Å": 0.53}, {"state": "the surface with 4 OCH₃ on its Zr atom and 4 F fewer", "formula": "Zr₃₆C₄H₁₂O₅₂F₄₄", "other_starts_relaxed_by_dft_lie_higher_by_eV": [0.15, 0.26, 0.26, 0.36, 1.11, 1.14, 1.42], "bonded_neighbours_Å": {"Zr111": "O139 1.91, O134 2.10, O129 2.18, O144 2.24, O108 2.34, F95 1.92"}, "bonds_that_tie_it_to_the_surface_Å": {"Zr111": [2.34]}, "ligands'_bonds_to_metal_atoms_Å": ["OCH₃: O129–Zr106 2.07, O129–Zr111 2.18", "OCH₃: O134–Zr111 2.10, O134–Zr113 2.13", "OCH₃: O139–Zr111 1.91", "OCH₃: O144–Zr103 2.11, O144–Zr111 2.24"], "rise_from_its_starting_place_Å": -0.69, "bader_charges_e": {"Zr111": 2.68, "O129": -1.24, "O134": -1.22, "O139": -1.2, "O144": -1.24, "sum over the ligands": -2.41}, "gap_eV": {"r²SCAN+rVV10": 3.65, "HSE06-D3(BJ)": 4.71}, "band_edges_from_the_vacuum_eV": {"r²SCAN+rVV10": {"highest_filled": -7.55, "lowest_empty": -3.9}, "HSE06-D3(BJ)": {"highest_filled": -8.35, "lowest_empty": -3.64}}, "dipole_e_Å": 0.74, "positions_Å": "F95 -6.12 2.11 19.26; Zr103 -7.38 3.44 14.79; Zr106 -4.33 2.09 14.51; O108 -6.14 1.43 15.15; Zr111 -5.84 1.48 17.47; Zr113 -7.66 -0.24 15.03; O129 -4.11 2.44 16.54; C130 -2.97 2.70 17.38; H131 -2.48 1.75 17.63; H132 -3.31 3.20 18.29; H133 -2.27 3.34 16.85; O134 -7.45 0.18 17.11; C135 -7.81 -0.80 18.10; H136 -8.88 -0.99 18.03; H137 -7.25 -1.72 17.93; H138 -7.57 -0.41 19.09; O139 -4.68 0.03 17.93; C140 -3.99 -1.10 18.40; H141 -2.93 -1.02 18.17; H142 -4.13 -1.18 19.48; H143 -4.38 -2.00 17.92; O144 -6.96 3.31 16.85; C145 -7.26 4.36 17.80; H146 -6.49 5.13 17.76; H147 -8.23 4.81 17.56; H148 -7.30 3.94 18.80"}, {"state": "CH₃OH", "formula": "CH₄O", "bonded_neighbours_Å": {"H1": "O2 0.96"}, "bader_charges_e": {"H1": 0.56, "O2": -1.11}}, {"state": "HF", "formula": "HF", "bonded_neighbours_Å": {"H1": "F2 0.92"}, "bader_charges_e": {"H1": 0.72, "F2": -0.72}}, {"state": "the surface without its Zr atom and 4 F", "formula": "Zr₃₅O₄₈F₄₄", "other_starts_relaxed_by_dft_lie_higher_by_eV": [0.06, 0.09, 0.1, 0.12, 0.15, 1.17, 1.21, 1.3, 1.33, 1.37], "bonded_neighbours_Å": {"F123": "Zr105 1.89", "F126": "Zr111 1.89", "F121": "Zr102 1.89", "Zr105": "F123 1.89, F99 2.23, O92 2.12, O109 2.15, O89 2.19, O86 2.23, O79 2.25", "F124": "Zr106 1.90", "Zr112": "F127 1.88, F117 2.12, F100 2.24, F114 2.41, O85 2.06, O109 2.15, O89 2.16", "Zr106": "F124 1.90, F119 2.19, O88 2.11, O108 2.13, O85 2.16, O91 2.25, O80 2.30"}, "gap_eV": {"r²SCAN+rVV10": 4.55, "HSE06-D3(BJ)": 5.69}, "dipole_e_Å": 0.01, "positions_Å": "Zr105 8.45 9.46 14.56; Zr106 14.61 13.20 14.60; Zr112 11.37 10.92 15.24; F121 5.50 10.90 16.69; F123 8.24 9.57 16.44; F124 14.81 12.93 16.47; F126 4.81 7.33 17.01"}, {"state": "Zr(OCH₃)₄", "formula": "ZrC₄H₁₂O₄", "bonded_neighbours_Å": {"Zr1": "O12 1.93, O2 1.93, O7 1.93, O17 1.93"}, "bader_charges_e": {"Zr1": 2.62, "O2": -1.26, "O7": -1.26, "O12": -1.26, "O17": -1.26}, "homo_lumo_gap_eV": {"r²SCAN+rVV10": 6.1, "HSE06-D3(BJ)": 6.6}, "positions_Å": "Zr1 9.77 9.35 9.48; O2 11.08 10.72 9.08; C3 12.01 11.71 8.78; H4 12.29 11.67 7.72; H5 11.59 12.70 8.98; H6 12.91 11.59 9.38; O7 9.56 8.19 7.95; C8 9.42 7.35 6.85; H9 10.17 7.58 6.08; H10 9.55 6.30 7.14; H11 8.42 7.46 6.40; O12 8.07 10.18 9.90; C13 6.85 10.77 10.19; H14 6.09 10.46 9.46; H15 6.51 10.48 11.19; H16 6.93 11.86 10.16; O17 10.37 8.31 11.00; C18 10.79 7.57 12.10; H19 11.77 7.91 12.44; H20 10.08 7.67 12.92; H21 10.87 6.51 11.84"}, {"state": "ZrF₄", "formula": "ZrF₄", "bonded_neighbours_Å": {"Zr1": "F5 1.90, F3 1.90, F2 1.90, F4 1.90"}, "bader_charges_e": {"Zr1": 2.75, "F5": -0.69}}, {"state": "Si(CH₃)₃(OCH₃)", "formula": "SiC₄H₁₂O", "bonded_neighbours_Å": {"Si1": "O14 1.65, C6 1.86, C10 1.87, C2 1.87"}, "bader_charges_e": {"Si1": 3.05, "C10": -0.73, "O14": -1.42}}, {"state": "SiF(CH₃)₃", "formula": "SiC₃H₉F", "bonded_neighbours_Å": {"Si1": "F2 1.61, C11 1.86, C3 1.86, C7 1.86"}, "bader_charges_e": {"Si1": 3.06, "F2": -0.88, "C11": -0.75}}]}, "notes_on_the_results": {"doubts": ["In the surface with 3 OCH₃ on its Zr atom and 3 F fewer, 3 atoms that lay over 6 Å from the site have moved by over 0.9 Å, so its energy includes a wider rearrangement, and may depend on the cell.", "In the surface with 4 OCH₃ on its Zr atom and 4 F fewer, 4 atoms that lay over 6 Å from the site have moved by over 0.9 Å, so its energy includes a wider rearrangement, and may depend on the cell."]}, "run_times": ["r²SCAN+rVV10 relaxation in our DFT code, with the learned potential PET-MAD choosing the steps, 69 runs (127 to 148 atoms): 41 to 784 s each on 16 vCPUs (AMD EPYC, AMD EPYC 9755, Intel Xeon, Intel Xeon 6975P-C).", "r²SCAN+rVV10 single point in our DFT code, with a search for lower electronic states, 69 runs (127 to 148 atoms): 79 to 1,213 s each on 16 vCPUs (AMD EPYC, AMD EPYC 9755, Intel Xeon, Intel Xeon 6975P-C).", "search for low forms with the learned potential PET-MAD and D3(BJ), 18 runs (127 to 148 atoms): 774 to 5,971 s each on 16 vCPUs (AMD EPYC, Intel Xeon, Intel Xeon 6975P-C).", "search for low forms with the learned potential PET-MAD and D3(BJ), 2 runs (132 atoms): 2,909 to 4,368 s each on 32 vCPUs (AMD EPYC, Intel Xeon).", "rev-vdW-DF2 single point in our DFT code, with a search for lower electronic states, 5 runs (127 to 148 atoms): 92 to 161 s each on 16 vCPUs (AMD EPYC 9755, Intel Xeon 6975P-C).", "RPBE single point in our DFT code, with a search for lower electronic states, 5 runs (127 to 148 atoms): 79 to 135 s each on 16 vCPUs (AMD EPYC 9755).", "HSE06-D3(BJ) single point in our DFT code, with a search for lower electronic states, 5 runs (127 to 148 atoms): 18 to 22 s each on one H100.", "ωB97M-V single point in our DFT code, with a search for lower electronic states, 5 runs (127 to 148 atoms): 46 to 59 s each on one H100.", "search for a molecule's low forms with the learned potential OrbMol-v2, 6 runs (2 to 21 atoms): 9 to 75 s each on 8 vCPUs (AMD EPYC, Intel Xeon).", "r²SCAN+rVV10 relaxation of a molecule in our DFT code, with the learned potential OrbMol-v2 choosing the steps, 6 runs (2 to 21 atoms): 12 to 54 s each on 16 vCPUs (AMD EPYC, Intel Xeon).", "r²SCAN+rVV10 single point of a molecule in our DFT code, with a search for lower electronic states, 5 runs (2 to 18 atoms): 32 to 57 s each on 8 vCPUs (AMD EPYC).", "rev-vdW-DF2 single point of a molecule in our DFT code, with a search for lower electronic states, 5 runs (2 to 18 atoms): 18 to 36 s each on 8 vCPUs (AMD EPYC).", "RPBE single point of a molecule in our DFT code, with a search for lower electronic states, 5 runs (2 to 18 atoms): 9 to 18 s each on 8 vCPUs (AMD EPYC).", "HSE06-D3(BJ) single point of a molecule in our DFT code, with a search for lower electronic states, 3 runs (2 to 14 atoms): 19 to 38 s each on 8 vCPUs (AMD EPYC).", "ωB97M-V single point of a molecule in our DFT code, with a search for lower electronic states, 2 runs (2 to 6 atoms): 66 to 80 s each on 8 vCPUs (AMD EPYC).", "r²SCAN+rVV10 single point of a molecule in our DFT code, with a search for lower electronic states (21 atoms): 46 s on 16 vCPUs (AMD EPYC).", "rev-vdW-DF2 single point of a molecule in our DFT code, with a search for lower electronic states (21 atoms): 27 s on 16 vCPUs (AMD EPYC).", "RPBE single point of a molecule in our DFT code, with a search for lower electronic states (21 atoms): 28 s on 16 vCPUs (Intel Xeon).", "HSE06-D3(BJ) single point of a molecule in our DFT code, with a search for lower electronic states (21 atoms): 76 s on 16 vCPUs (Intel Xeon).", "ωB97M-V single point of a molecule in our DFT code, with a search for lower electronic states (21 atoms): 381 s on 16 vCPUs (Intel Xeon).", "HSE06-D3(BJ) single point of a molecule in our DFT code, with a search for lower electronic states, 2 runs (5 to 18 atoms): 10 to 12 s each on one H200.", "ωB97M-V single point of a molecule in our DFT code, with a search for lower electronic states, 3 runs (5 to 18 atoms): 14 to 20 s each on one H200.", "a run of our DFT code that needed more memory (14 atoms): 55 s on 8 vCPUs (AMD EPYC)."]}